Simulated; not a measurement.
{"title": "HBr turning OH into H₂O, on hydroxylated anatase TiO₂(001), with 4.7 terminal OH per nm²", "sort": "an anion's removal by an acid", "process": "chemical etching, by neutral molecules or atoms in a vacuum, with no ions, light or solvent", "equation": "*Ti + *OH + HBr(g) → *Ti–Br + H₂O(g)", "notation": "A star marks an atom that is bound to the rest of the solid, a dot a dangling bond, and (g) one molecule or atom in the gas.", "surface": "hydroxylated anatase TiO₂(001), with 4.7 terminal OH per nm².", "molecules": ["HBr, hydrogen bromide"], "series": [{"series": "A molecule parts over two of the surface's atoms (the proton's relay: none; the surface: hydroxylated anatase TiO₂(001), with 4.7 terminal OH per nm²; the atoms to which its halves are drawn: Ti and OH)", "what_changes": "the etchant", "here": "HBr"}, {"series": "A molecule parts over two of the surface's atoms (the etchant: HBr; the proton's relay: none; the atoms to which its halves are drawn: a cation and OH)", "what_changes": "the surface and its site", "here": "hydroxylated anatase TiO₂(001), with 4.7 terminal OH per nm²; Ti and OH"}], "method": {"slab": "The slab was cut from the bulk crystal, with 4 trilayers, of which the lowest 2 are held. Split water has opened every third row of its Ti–O–Ti bridges, at places that were sought with the learned potential PET-MAD and ranked in r²SCAN+rVV10. Its back has the same ending, which is held too. For this record DFT relaxed all but the 63 held atoms of the slab's 126 (Ti₃₆H₁₂O₇₈), in a periodic cell of 11.33 by 11.33 Å at 90° (1.28 nm²) that is 27.5 Å high.", "dft": "Plane-wave PAW DFT, with a cutoff of 540 eV (around which the plane waves fade out), a 2×2 mesh of k-points shifted from Γ by 0.5 and 0.5 of a step, Gaussian smearing of 0.01 eV and a dipole correction. Each gas is one molecule in a box, at the same cutoff. Structures were converged on r²SCAN+rVV10's own forces, to 0.03 eV/Å unless a doubt says otherwise, by our optimiser, in which a learned potential only chooses the next point. Each energy is then a single point with a search for lower electronic states, magnetic ones included. The values in HSE06-D3(BJ), rev-vdW-DF2, RPBE and ωB97M-V are such single points on r²SCAN+rVV10's structures, and not those methods' own minima or saddles. RPBE has no dispersion term, so can put a state that dispersion binds, as it does a large adsorbed molecule, far too high.", "search": "Paths were searched with the potential PET-MAD (PET-MAD-S 1.6, learned from r²SCAN without spin), with D3(BJ) added. From 3 choices of reacting atoms it relaxed 192 poses with the bonds half made, tried to climb from 23 of them to saddles, and drove the bonds from 16 other starts, and found 26 paths, repeats included. The choices were of these sorts: over two bonded atoms; over two atoms that aren't bonded. 5 of the lowest paths were then tried in DFT. The record gives one that runs downhill from the gas if there is one, and otherwise the lowest, preferring those without side reactions. Each saddle has a negative curvature in DFT, and was followed down on both sides. A lower path, or another reaction altogether, may exist. Any barrier between the gas and the path's start wasn't searched for in DFT. Beside those counts, a second search from 28 new starts, with another learned potential, offered DFT two further paths. The lowest product was also sought by a second search, from new starts.", "zero_point_terms": "They are harmonic, from the vibrations of 15 atoms at and around the reacting bonds, with all the others held.", "warnings": "The optimiser's points go through the program's interface for dynamics, which can warn of a trajectory's energy whenever the search jumps to an unrelated structure. A real change of electronic state at a given structure shows against its single point, and is then listed as a doubt."}, "known_errors": ["This sort of step hasn't been checked against measurements. Where 17 saddles from the same search were set against experiments, mostly for small molecules on silicon and metals, r²SCAN+rVV10's energy from the gas was off by 0.38 eV on average (70% of their mean size), and too low in 16.", "In a random 44 steps with a whole barrier, a harder search from another seed moved that by a mean 0.04 eV (3%), and lowered no highest saddle by over 0.05 eV, but in two it found only a barrier 0.3 or 0.5 eV (5 or 48%) higher. Of eight with a partial or stray path, it lowered one by 1.05 eV (75% of those barriers' mean). Of 11 with no barrier, it gave a saddle in one. ", "Energies are electronic ones, extrapolated to no smearing, with no zero-point, thermal or entropy terms and no spin–orbit coupling. They hold for this slab and coverage, and the slab's size wasn't varied for this case."], "doubts": ["Some of these results are doubtful; see the notes after them."], "reacting_bonds": {"mechanism_searched": "The molecule's Br goes to Ti. Its H goes to OH, which leaves as H₂O.", "site_and_mechanism": "over two atoms that aren't bonded", "bonds_to_form": ["Ti103–Br127", "O116–H128"], "bonds_to_break": ["Br127–H128"], "bonds_free_to_break_or_stay": ["O116–Ti105"]}, "outcome": "Two saddles were found on the path. The step's largest rise is from the path's end to the products apart.", "values": [{"quantity": "barrier, for a later part of the step", "definition": "The energy of saddle 2 less that of the path's start. It's the path's largest rise from a minimum to a later saddle.", "eV": {"r²SCAN+rVV10": 0.3, "HSE06-D3(BJ)": 0.4, "rev-vdW-DF2": 0.37, "RPBE": 0.6}, "agreement": "The slab's 3 methods with dispersion span 0.10 eV, or 33% of r²SCAN+rVV10's value.", "zero_point_term_to_add_eV": {"r²SCAN+rVV10": 0.06}}, {"quantity": "saddle's energy from the gas, for a later part of the step", "definition": "The energy of saddle 2 less that of the reactants apart. It's negative where the saddle lies below the gas's level.", "eV": {"r²SCAN+rVV10": -0.32, "HSE06-D3(BJ)": -0.25, "rev-vdW-DF2": -0.18, "RPBE": 0.4}, "agreement": "The slab's 3 methods with dispersion agree on the sign, and span 0.14 eV, or 44% of r²SCAN+rVV10's value. RPBE, without dispersion, has the opposite sign to r²SCAN+rVV10.", "zero_point_term_to_add_eV": {"r²SCAN+rVV10": 0.11}}, {"quantity": "reverse barrier, for a part of the step", "definition": "The energy of saddle 2 less that of the path's end. It's the largest such rise on the way back from the path's end.", "eV": {"r²SCAN+rVV10": 0.41, "HSE06-D3(BJ)": 0.4, "rev-vdW-DF2": 0.33, "RPBE": 0.23}, "agreement": "The slab's 3 methods with dispersion span 0.08 eV, or 20% of r²SCAN+rVV10's value.", "zero_point_term_to_add_eV": {"r²SCAN+rVV10": -0.03}}, {"quantity": "largest rise", "definition": "Each method's own largest rise from one state to a later one, between the reactants and the products, among the states that it calculated. In r²SCAN+rVV10 it's from the path's end to the products apart. In r²SCAN+rVV10 its surface after the step lies 1.14 eV above the lowest product found, so a better way to the gas may need up to that much less.", "eV": {"r²SCAN+rVV10": 1.79, "HSE06-D3(BJ)": 1.89, "rev-vdW-DF2": 1.68, "RPBE": 1.65}, "agreement": "The slab's 3 methods with dispersion span 0.21 eV, or 12% of r²SCAN+rVV10's value.", "zero_point_term_to_add_eV": {"r²SCAN+rVV10": -0.09}}, {"quantity": "adsorption energy", "definition": "The energy of the adsorbed complex less that of the reactants apart. It's negative where the gas binds, before it reacts. Only places near the reacting sites were searched.", "eV": {"r²SCAN+rVV10": -0.44, "HSE06-D3(BJ)": -0.48, "rev-vdW-DF2": -0.41, "RPBE": -0.11}, "agreement": "The slab's 3 methods with dispersion agree on the sign, and span 0.07 eV, or 16% of r²SCAN+rVV10's value. RPBE, without dispersion, has the same sign as r²SCAN+rVV10.", "zero_point_term_to_add_eV": {"r²SCAN+rVV10": 0.05}}, {"quantity": "reaction energy", "definition": "The energy of the products apart less that of the reactants apart. It's negative where the step releases energy. The surface after was relaxed from this path's end, and may not be in its lowest form.", "eV": {"r²SCAN+rVV10": 1.06, "HSE06-D3(BJ)": 1.24, "rev-vdW-DF2": 1.13, "RPBE": 1.44}, "agreement": "The slab's 3 methods with dispersion agree on the sign, and span 0.18 eV, or 17% of r²SCAN+rVV10's value. RPBE, without dispersion, has the same sign as r²SCAN+rVV10.", "zero_point_term_to_add_eV": {"r²SCAN+rVV10": 0.05}}, {"quantity": "reaction energy to the lowest product found", "definition": "The same equation's energy, to the lowest product of a separate search over sites and conformers, which a learned potential proposed and DFT relaxed. No path to that product was calculated. This case's series take this value. Its route or site: over two atoms that aren't bonded. In it Ti103 is bonded to O110, O97, O93, O86 and Br127; Ti107 is bonded to O115, O114, O99, O95 and O88; Br127 is bonded to Ti103. The lowest product also has Ti107–O115 formed, and Ti103–O115 parted, which its energy includes.", "eV": {"r²SCAN+rVV10": -0.08, "HSE06-D3(BJ)": -0.18, "rev-vdW-DF2": -0.04, "RPBE": 0.02}, "agreement": "The slab's 3 methods with dispersion agree on the sign, and span 0.14 eV."}, {"quantity": "reaction energy before anything leaves", "definition": "The energy of the path's end less that of the reactants apart.", "eV": {"r²SCAN+rVV10": -0.73, "HSE06-D3(BJ)": -0.64, "rev-vdW-DF2": -0.51, "RPBE": 0.17}, "agreement": "The slab's 3 methods with dispersion agree on the sign, and span 0.22 eV, or 30% of r²SCAN+rVV10's value. RPBE, without dispersion, has the opposite sign to r²SCAN+rVV10.", "zero_point_term_to_add_eV": {"r²SCAN+rVV10": 0.14}}, {"quantity": "desorption energy of what leaves", "definition": "The energy of the products apart less that of the path's end. It includes the surface's relaxation afterwards, and no barrier to it was searched for. In r²SCAN+rVV10 its surface after the step lies 1.14 eV above the lowest product found, so a better way to the gas may need up to that much less.", "eV": {"r²SCAN+rVV10": 1.79, "HSE06-D3(BJ)": 1.88, "rev-vdW-DF2": 1.64, "RPBE": 1.28}, "agreement": "The slab's 3 methods with dispersion agree on the sign, and span 0.24 eV, or 13% of r²SCAN+rVV10's value. RPBE, without dispersion, has the same sign as r²SCAN+rVV10.", "zero_point_term_to_add_eV": {"r²SCAN+rVV10": -0.09}}], "notes": ["No rate is given, since the barrier or the vibrations that were calculated don't support one."], "states": {"about": "All of these are r²SCAN+rVV10's, unless a key names another method. An atom's number is its place in the cell, and a bonded neighbour is any atom within about 1.3 times the sum of the covalent radii, which at a saddle can be a mere contact. Energies count from the surface before the step, with any arriving gas far away. An imaginary wavenumber is from DFT's curvature along a direction that the optimiser's model gave, so its size is a lower limit. Stiff vibrations are the harmonic ones above 1300 cm⁻¹, of the atoms around the reacting bonds alone. A slab's gap and edges are those of the whole thin slab at its k-points, surface states and underside included, so they aren't the material's own. Those points omit Γ, so they can overstate even the slab's gap, and serve only to compare states. Where a molecule has no bound empty level, its LUMO is a state of its box. The dipole is the whole cell's, and is positive where its positive end is on top.", "in_order": [{"state": "the surface before the step", "is": "a minimum", "lengths_Å": {"O116–Ti105": 1.77}, "stiff_vibrations_per_cm": [3003, 3633], "bonded_neighbours_Å": {"Ti103": "O110 1.80, O115 1.85, O97 1.92, O93 1.94, O86 2.01", "Ti105": "O116 1.77, O113 1.82, O96 1.95, O93 1.96, O87 2.03", "O116": "H121 1.00, Ti105 1.77"}, "bader_charges_e": {"Ti103": 2.32, "Ti105": 2.31, "O116": -1.17}, "gap_eV": {"r²SCAN+rVV10": 3.1, "HSE06-D3(BJ)": 4.25}, "band_edges_from_the_vacuum_eV": {"r²SCAN+rVV10": {"highest_filled": -8.0, "lowest_empty": -4.9}, "HSE06-D3(BJ)": {"highest_filled": -8.79, "lowest_empty": -4.54}}, "dipole_e_Å": 0.01}, {"state": "the arriving gas", "is": "a molecule of HBr", "lengths_Å": {"Br127–H128": 1.42}, "stiff_vibrations_per_cm": [2637], "bonded_neighbours_Å": {"Br127": "H128 1.42", "H128": "Br127 1.42"}, "bader_charges_e": {"Br127": -0.13, "H128": 0.13}, "homo_lumo_gap_eV": {"r²SCAN+rVV10": 6.8, "HSE06-D3(BJ)": 7.31}}, {"state": "the adsorbed complex", "is": "a minimum off the path, the lowest that was found with the gas whole, which may lie at another site", "energy_eV": -0.44, "lengths_Å": {"Br127–H128": 1.48, "H128–O115": 1.65, "Br127–H122": 2.31}, "stiff_vibrations_per_cm": [1951, 3026, 3580], "bonded_neighbours_Å": {"O115": "H124 0.98, Ti103 1.90", "H122": "O119 0.98", "Br127": "H128 1.48", "H128": "Br127 1.48"}, "bader_charges_e": {"O115": -1.19, "H122": 0.61, "Br127": -0.3, "H128": 0.29, "sum over the atoms from the gas": -0.01}, "gap_eV": {"r²SCAN+rVV10": 2.61, "HSE06-D3(BJ)": 3.56}, "dipole_e_Å": -0.24}, {"state": "the path's start", "is": "a minimum", "energy_eV": -0.62, "lengths_Å": {"Ti103–Br127": 4.07, "O116–H128": 1.08, "Br127–H128": 1.86, "O116–Ti105": 1.91}, "stiff_vibrations_per_cm": [1475, 1846, 2574, 2714], "bonded_neighbours_Å": {"Ti103": "O110 1.78, O115 1.80, O97 1.95, O93 1.98, O86 2.06", "Ti105": "O113 1.75, O116 1.91, O93 1.95, O96 1.96, O87 1.97", "O116": "H121 1.02, H128 1.08, Ti105 1.91", "Br127": "H128 1.86", "H128": "O116 1.08, Br127 1.86"}, "bader_charges_e": {"Ti103": 2.3, "Ti105": 2.32, "O116": -1.23, "Br127": -0.61, "H128": 0.57, "sum over the atoms from the gas": -0.04}, "gap_eV": {"r²SCAN+rVV10": 1.03, "HSE06-D3(BJ)": 1.83}, "dipole_e_Å": -0.71}, {"state": "saddle 1", "is": "a saddle", "energy_eV": -0.49, "lengths_Å": {"Ti103–Br127": 4.18, "O116–H128": 1.06, "Br127–H128": 1.9, "O116–Ti105": 1.91}, "angles_deg": {"H128–Br127–Ti103": 69, "Br127–H128–O116": 172, "Ti105–O116–H128": 125}, "imaginary_wavenumber_per_cm": 254, "stiff_vibrations_per_cm": [1534, 2087, 2473, 2642], "bonded_neighbours_Å": {"Ti103": "O115 1.78, O110 1.79, O97 1.94, O93 1.98, O86 2.06", "Ti105": "O113 1.76, O116 1.91, O93 1.94, O96 1.96, O87 1.97", "O116": "H121 1.03, H128 1.06, Ti105 1.91", "Br127": "none", "H128": "O116 1.06"}, "bader_charges_e": {"Ti103": 2.3, "Ti105": 2.32, "O116": -1.24, "Br127": -0.62, "H128": 0.58}, "gap_eV": {"r²SCAN+rVV10": 1.23, "HSE06-D3(BJ)": 2.02}, "dipole_e_Å": -0.68}, {"state": "intermediate 1", "is": "a minimum", "energy_eV": -0.58, "lengths_Å": {"Ti103–Br127": 4.27, "O116–H128": 1.03, "Br127–H128": 1.99, "O116–Ti105": 1.92}}, {"state": "saddle 2", "is": "a saddle", "energy_eV": -0.32, "lengths_Å": {"Ti103–Br127": 3.3, "O116–H128": 1.03, "Br127–H128": 1.96, "O116–Ti105": 1.93}, "angles_deg": {"H128–Br127–Ti103": 86, "Br127–H128–O116": 173, "Ti105–O116–H128": 115}, "imaginary_wavenumber_per_cm": 63, "stiff_vibrations_per_cm": [1567, 2324, 2560, 3371], "bonded_neighbours_Å": {"Ti103": "O110 1.82, O115 1.85, O93 1.96, O86 1.97, O97 2.00", "Ti105": "O113 1.75, O116 1.93, O96 1.93, O93 1.95, O87 1.96", "O116": "H128 1.03, H121 1.04, Ti105 1.93", "Br127": "none", "H128": "O116 1.03"}, "bader_charges_e": {"Ti103": 2.31, "Ti105": 2.32, "O116": -1.24, "Br127": -0.66, "H128": 0.6}, "gap_eV": {"r²SCAN+rVV10": 1.75, "HSE06-D3(BJ)": 2.58}, "dipole_e_Å": -0.47}, {"state": "the path's end", "is": "a minimum", "energy_eV": -0.73, "lengths_Å": {"Ti103–Br127": 2.6, "O116–H128": 0.99, "Br127–H128": 2.34, "O116–Ti105": 1.98}, "stiff_vibrations_per_cm": [1596, 2243, 3324, 3588], "bonded_neighbours_Å": {"Ti103": "O110 1.87, O93 1.97, O97 1.97, O115 1.98, O86 2.01, Br127 2.60", "Ti105": "O113 1.75, O96 1.93, O93 1.93, O87 1.95, O116 1.98", "O116": "H128 0.99, H121 1.05, Ti105 1.98", "Br127": "Ti103 2.60", "H128": "O116 0.99"}, "bader_charges_e": {"Ti103": 2.32, "Ti105": 2.32, "O116": -1.24, "Br127": -0.64, "H128": 0.62}, "gap_eV": {"r²SCAN+rVV10": 2.02, "HSE06-D3(BJ)": 2.95}, "dipole_e_Å": 0.03, "other_bonds_since_the_reactants": "Ti107–O115 formed"}, {"state": "the surface after the step", "is": "a minimum", "lengths_Å": {"Ti103–Br127": 2.54}, "stiff_vibrations_per_cm": [3587], "bonded_neighbours_Å": {"Ti103": "O110 1.84, O97 1.95, O93 2.00, O115 2.03, O86 2.06, Br127 2.54", "Ti105": "O113 1.81, O87 1.85, O93 1.89, O96 1.97, O123 2.23", "Br127": "Ti103 2.54"}, "bader_charges_e": {"Ti103": 2.31, "Ti105": 2.31, "Br127": -0.6}, "gap_eV": {"r²SCAN+rVV10": 1.96, "HSE06-D3(BJ)": 2.88}, "band_edges_from_the_vacuum_eV": {"r²SCAN+rVV10": {"highest_filled": -6.94, "lowest_empty": -4.98}, "HSE06-D3(BJ)": {"highest_filled": -7.47, "lowest_empty": -4.6}}, "dipole_e_Å": -0.05, "other_bonds_since_the_reactants": "Ti105–O123 and Ti107–O115 formed"}, {"state": "the leaving gas", "is": "a molecule of H₂O", "lengths_Å": {"O116–H128": 0.96}, "stiff_vibrations_per_cm": [1642, 3811, 3914], "bonded_neighbours_Å": {"O116": "H121 0.96, H128 0.96", "H128": "O116 0.96"}, "bader_charges_e": {"O116": -1.14, "H128": 0.57}, "homo_lumo_gap_eV": {"r²SCAN+rVV10": 7.22, "HSE06-D3(BJ)": 7.97}}]}, "structures": {"about": "Positions in Å of the reacting groups and the atoms that hold them, with the vacuum along +z. The minima and saddles are r²SCAN+rVV10's. The slab is periodic in its plane, so two bonded atoms may be printed a cell apart.", "the path's start": "O86 3.77 5.63 13.54; O87 -0.01 5.67 13.55; O93 1.88 5.77 15.09; O96 -1.90 5.66 15.13; O97 5.66 5.90 15.05; Ti103 3.78 6.08 15.54; Ti105 0.00 6.02 15.49; O110 3.75 7.75 16.13; O113 -0.03 7.69 16.05; O115 3.93 5.05 17.02; O116 0.07 5.01 17.10; H121 -0.05 4.00 17.09; Br127 1.98 5.84 19.18; H128 0.74 5.29 17.90", "saddle 1": "O86 3.77 5.61 13.53; O87 -0.01 5.67 13.56; O93 1.89 5.79 15.10; O96 -1.89 5.68 15.14; O97 5.67 6.05 14.99; Ti103 3.80 6.11 15.53; Ti105 0.01 6.03 15.49; O110 3.71 7.78 16.16; O113 -0.02 7.70 16.05; O115 4.13 5.07 16.93; O116 0.08 4.97 17.08; H121 -0.14 3.96 17.01; Br127 2.16 4.93 19.18; H128 0.82 5.05 17.84", "saddle 2": "O86 3.77 5.65 13.54; O87 -0.01 5.67 13.53; O93 1.88 5.70 15.09; O96 -1.89 5.68 15.11; O97 5.69 6.18 14.93; Ti103 3.78 5.96 15.48; Ti105 -0.02 6.02 15.45; O110 3.74 7.66 16.13; O113 -0.02 7.68 16.03; O115 4.48 4.42 16.25; O116 0.03 4.94 17.05; H121 -0.17 3.93 17.00; Br127 2.64 5.23 18.49; H128 0.89 5.05 17.61", "the path's end": "O86 3.77 5.63 13.52; O87 -0.03 5.71 13.53; O93 1.85 5.75 15.06; O96 -1.88 5.62 15.16; O97 5.68 5.81 15.09; Ti103 3.76 5.79 15.53; Ti105 -0.02 6.03 15.45; O110 3.79 7.62 15.87; O113 -0.04 7.69 16.03; O115 3.83 3.82 15.75; O116 0.24 4.97 17.10; H121 0.01 3.95 17.04; Br127 3.32 5.65 18.08; H128 1.13 5.08 17.51"}, "notes_on_the_results": {"doubts": ["The spacing of the opened rows is this cell's, and the slab leaves out the real clean face's reconstruction. One OH in six gives no hydrogen bond.", "At the path's start Br127–H128 parted already. No saddle was located for that, and one may lie higher.", "One of the potential's lowest adsorbed complexes reacted as DFT relaxed it, by this step or another, so there may be a way with no barrier."]}, "run_times": ["search for the step's paths with the learned potential PET-MAD and D3(BJ) (128 atoms): 5,793 s on 16 vCPUs (AMD EPYC).", "starts for a second search with the learned potential PET-MAD and D3(BJ) (128 atoms): 391 s on 8 vCPUs (Intel Xeon).", "searches for saddles and their ends with a learned potential, and not DFT (128 atoms): 38 s on one shared H100.", "single points on a second search's paths with the learned potential PET-MAD and D3(BJ) (128 atoms): 567 s on 4 vCPUs (AMD EPYC).", "r²SCAN+rVV10 relaxation, with the learned potential PET-MAD choosing the steps, 11 runs (125 to 128 atoms): 83 to 469 s each on 16 vCPUs (AMD EPYC, Intel Xeon).", "r²SCAN+rVV10 single point, with a search for lower electronic states, 16 runs (125 to 128 atoms): 220 to 583 s each on 16 vCPUs (AMD EPYC, Intel Xeon, Intel Xeon Platinum 8375C).", "r²SCAN+rVV10 relaxation of a molecule in the DFT code, with the learned potential PET-MAD choosing the steps, 2 runs (2 to 3 atoms): 13 to 36 s each on 8 vCPUs (AMD EPYC).", "r²SCAN+rVV10 single point of a molecule in the DFT code, with a search for lower electronic states, 2 runs (2 to 3 atoms): 16 to 22 s each on 8 vCPUs (AMD EPYC, Intel Xeon).", "r²SCAN+rVV10 search for saddles and their ends in the DFT code, with the learned potential PET-MAD choosing the steps (128 atoms): 6,828 s on 16 vCPUs (Intel Xeon).", "search for the lowest product with the learned potential PET-MAD and D3(BJ) (128 atoms): 749 s on 16 vCPUs (AMD EPYC).", "first guesses at the step's saddles with the learned potential PET-MAD and D3(BJ) (128 atoms): 551 s on 16 vCPUs (AMD EPYC).", "relaxations with a learned potential, and not DFT (125 atoms): 43 s on one shared H100.", "checks of the proposed structures with the learned potential PET-MAD and D3(BJ) (128 atoms): 75 s on 8 vCPUs (Intel Xeon).", "relaxations with the learned potential PET-MAD and D3(BJ) (125 atoms): 75 s on 8 vCPUs (AMD EPYC).", "rev-vdW-DF2 single point, with a search for lower electronic states, 3 runs (125 to 128 atoms): 115 to 192 s each on 16 vCPUs (AMD EPYC).", "RPBE single point, with a search for lower electronic states, 3 runs (125 to 128 atoms): 94 to 216 s each on 16 vCPUs (AMD EPYC, Intel Xeon).", "HSE06-D3(BJ) single point, with a search for lower electronic states, 3 runs (125 to 128 atoms): 29 to 32 s each on one H200.", "ωB97M-V single point, with a search for lower electronic states, 2 runs (125 to 128 atoms): 82 to 86 s each on one H200.", "rev-vdW-DF2 single point of a molecule in the DFT code, with a search for lower electronic states, 2 runs (2 to 3 atoms): 11 to 18 s each on 8 vCPUs (AMD EPYC).", "RPBE single point of a molecule in the DFT code, with a search for lower electronic states, 2 runs (2 to 3 atoms): 6 to 7 s each on 8 vCPUs (AMD EPYC, Intel Xeon).", "HSE06-D3(BJ) single point of a molecule in the DFT code, with a search for lower electronic states, 2 runs (2 to 3 atoms): 13 to 14 s each on 8 vCPUs (AMD EPYC, Intel Xeon).", "rev-vdW-DF2 single points on 5 structures in the DFT code, with a search for lower electronic states (128 atoms): 1,046 s on 16 vCPUs (Intel Xeon).", "RPBE single points on 5 structures in the DFT code, with a search for lower electronic states (128 atoms): 1,003 s on 16 vCPUs (AMD EPYC).", "HSE06-D3(BJ) single points on 5 structures in the DFT code, with a search for lower electronic states (128 atoms): 153 s on one H200.", "r²SCAN+rVV10 force constants by finite differences in the DFT code, 7 runs (125 to 128 atoms): 1,630 to 3,423 s each on 16 vCPUs (AMD EPYC, Intel Xeon).", "r²SCAN+rVV10 force constants by finite differences in the DFT code, 2 runs (2 to 3 atoms): 20 to 56 s each on 8 vCPUs (AMD EPYC)."]}